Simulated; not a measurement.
{"molecule": "TiI3", "what": "How titanium triiodide ionises, takes up an electron and breaks into ions, in the gas", "formula": "I3Ti", "about": "Each species is calculated as one molecule in vacuum, in its lowest form found. Molecules are chosen to fill series, and some have never been made.", "series": ["The ions of MI3, in the gas", "The ions of TiX3, in the gas", "The ions of TiCl₃₋ₙIₙ, in the gas", "The ions of TiIₙ, in the gas", "Ions by the loss of I from MI3, in the gas", "Ions by the loss of X from TiX3, in the gas", "Ions by the loss of I from TiIₙ, in the gas"], "method": {"program": "PySCF 2.15.1, with density fitting. Our own code converges most of its orbitals, by direct minimisation, moves the atoms, and does some of its sums in a faster order.", "structures": "Relaxed in ωB97X-D3(BJ) and def2-TZVP (def2-SVP on C and H past 12 atoms), with core potentials beyond Kr, and with diffuse s and p functions for an anion. Differences of its forces gave the harmonic vibrations. Hirshfeld's charges and spins rest on spherical, spin-restricted Hartree–Fock atoms in their ground configurations, with fractional fillings.", "search": "A neutral's shapes, conformers and spins were searched with the learned potential OrbMol-v2, and then with DFT. Each ion was relaxed in its likely spins, first in def2-SVP, from the neutral's structure, from forms that the potential proposed and, with up to 8 atoms, from stretched and bent ones. It's the lowest form that any start reached, even if its bonds changed. Other isomers weren't searched for, and may lie lower.", "energies": "Differences of single points on those structures, with all electrons and scalar relativity (X2C), in x2c-TZVPPall with diffuse s, p and d functions (on H, x2c-TZVPall with a diffuse s). Each electronic state is the lowest found in ωB97X-D3(BJ), and the other methods start from it. Open shells are unrestricted, and so is a singlet where that was found to lower it. The main method is ωB97M-V, whose VV10 term is added after convergence, and B2GP-PLYP is a double hybrid. Each species has the spin that is lowest in ωB97M-V, unless all three other functionals put another lower. PBE0, and r²SCAN more so, tend to spread a hole or an extra electron too widely, which makes such ions too stable. An anion counts only if it holds its electron, in ωB97M-V and at its own structure, since the energy of one that doesn't depends on the basis.", "CCSD(T)": "On BHandHLYP's determinant of the same state, in x2c-QZVPPall with diffuse s to f functions (on H, x2c-TZVPPall with diffuse s and p). The empty orbitals are cut to the natural ones with fillings over about 10⁻⁴, and MP2 adds the rest. The valence is correlated, with the outer core of groups 1 to 12 and the filled d shell of groups 13 and 14. It isn't extrapolated to a complete basis.", "shared_terms": "Every method's value includes the same spin–orbit shift, from two-component X2C with Boettger's screening, in a split-valence basis, with 30% exact and 70% non-collinear Slater exchange, whose spin part is scaled where a transition metal's spin would otherwise change. In tests that scaling itself lowered a state by up to 0.14 eV (2% of an ionisation energy), and which states had it isn't recorded. The shift can also miss much of a degenerate level's lowering, which matters most in small radicals of heavy metals. Adiabatic values and thresholds are for 0 K, with the same unscaled zero-point energies. Vertical ones have none. An affinity is positive where the anion lies below the neutral.", "neutrals_whose_search_was_refined_in_PBE0-D3(BJ)_in_dft": ["TiI3", "TiI2"]}, "checks_against_measurements": ["On 24 measured vertical ionisation energies of transition metals' compounds (d⁰ and d¹⁰ halides and oxides, metallocenes and two carbonyls), ωB97M-V is off by a mean of 0.22 eV (2.3%), which passes the limit of 5% that was set beforehand, as do its trends. Its mean signed error is -0.7%, and its largest is 0.64 eV. Its differences between related molecules are 32% off, and 27 of the 30 that are clearly not zero have the right sign. The other methods' mean errors are PBE0-D3(BJ) 3.5% on 24, r²SCAN-D4 4.2% on 24, B2GP-PLYP-D3(BJ) 4.2% on 24, CCSD(T) 1.6% on 16.", "On 23 measured adiabatic ionisation energies of transition metals' compounds (small oxides, carbonyls, Cp compounds and three monofluorides), ωB97M-V is off by a mean of 0.22 eV (2.9%), which passes the limit of 5% that was set beforehand, as do its trends. It had no case like this one, so this counts as unchecked.", "On 36 measured adiabatic electron affinities of transition metals' compounds (mostly oxides and carbonyls, with only two halides), ωB97M-V is off by a mean of 0.20 eV (9.8%), which passes the limit of 12% that was set beforehand, as do its trends. It had no case like this one, so this counts as unchecked.", "On 14 measured vertical detachment energies (two thirds of them of metal halides' closed-shell anions), ωB97M-V is off by a mean of 0.13 eV (2.7%), but that is too few to judge. It gave no value for 1 more. Its mean signed error is -2.0%, and its largest is 0.22 eV. Its differences between related molecules are 17% off, and 5 of the 5 that are clearly not zero have the right sign. The other methods' mean errors are PBE0-D3(BJ) 11.1% on 14, r²SCAN-D4 15.0% on 14, B2GP-PLYP-D3(BJ) 5.4% on 14, CCSD(T) 1.2% on 14.", "On 16 measured thresholds of dissociative ionisation (of halomethanes, three hydrides and three carbonyls), ωB97M-V is off by a mean of 0.25 eV (2.1%), which passes the limit of 3% that was set beforehand, as do its trends. It had no case like this one, so this counts as unchecked.", "Vertical affinities and the other thresholds have no check of their own."], "check_of_the_search": "120 of these molecules, of up to 25 atoms, were drawn at random and calculated again from other starts, with twice the search. Of 63 main-group ones, 59 kept their ionisation energies and adiabatic affinity within 0.05 eV (about 0.5% of an ionisation energy), and in 1 a value changed by over 0.2 eV or only one search found the ion. Of 57 with a transition metal, 54 kept their ionisation energies and adiabatic affinity within 0.05 eV (about 0.5% of an ionisation energy), and in none a value changed by over 0.2 eV or only one search found the ion.", "check_in_a_second_code": "Psi4 1.11 repeated ωB97M-V's single points for 56 small molecules drawn at random, from its own first guess and with no search for the electronic state. Of 99 adiabatic ionisation energies and affinities, 88 agree within 0.02 eV (about 0.2% of an ionisation energy, or 1% of an affinity), and 9 differ by over 0.1 eV. In 8 of those Psi4's total energies are the higher, as they would be if it stopped in a higher state. The median difference is 0.3 meV. ", "doubts": ["ωB97X-D3(BJ)'s bonds from iodine to heavy atoms are often 1 to 2% shorter than PBE0-D3(BJ)'s, and probably too short and stiff. We estimate that this lowers every method's vertical affinity and detachment energy by about 0.05 eV for each iodine, and by up to 0.3 eV (10 to 17%) in SnI4.", "Some of these results are doubtful; see the notes after them."], "ionisation": {"vertical_ionisation_energy": {"eV": {"ωB97M-V": 8.74, "PBE0-D3(BJ)": 8.37, "r²SCAN-D4": 8.01, "B2GP-PLYP-D3(BJ)": 7.67, "CCSD(T)": 7.99}, "agreement": "They agree on its sign, and span 1.07 eV (12% of ωB97M-V's).", "of_which_eV": {"spin–orbit": -0.07}}, "adiabatic_ionisation_energy": {"eV": {"ωB97M-V": 8.62, "PBE0-D3(BJ)": 8.3, "r²SCAN-D4": 8.01, "B2GP-PLYP-D3(BJ)": 7.66, "CCSD(T)": 8.0}, "agreement": "They agree on its sign, and span 0.96 eV (11% of ωB97M-V's).", "of_which_eV": {"zero-point": 0.01, "spin–orbit": -0.05}}, "the_ion's_relaxation_from_the_neutral's_structure_in_ωB97M-V_eV": -0.16, "the_orbital_that_is_emptied_in_ωB97M-V": {"percent_on": {"Ti 3d": 84, "Ti 4s": 8, "beyond the free atoms' filled and partly filled shells": 6}, "rms_radius_Å": 1.1, "without_that_electron_it_is_a": "singlet"}}, "attachment": {"vertical_electron_affinity": {"eV": {"ωB97M-V": 2.34, "PBE0-D3(BJ)": 2.12, "r²SCAN-D4": 1.9, "B2GP-PLYP-D3(BJ)": 1.94, "CCSD(T)": 2.0}, "agreement": "They agree on its sign, and span 0.44 eV (19% of ωB97M-V's).", "of_which_eV": {"spin–orbit": -0.03}}, "adiabatic_electron_affinity": {"eV": {"ωB97M-V": 2.84, "PBE0-D3(BJ)": 2.57, "r²SCAN-D4": 2.35, "B2GP-PLYP-D3(BJ)": 2.42, "CCSD(T)": 2.48}, "agreement": "They agree on its sign, and span 0.49 eV (17% of ωB97M-V's).", "of_which_eV": {"zero-point": 0.01, "spin–orbit": -0.03}}, "anion's_vertical_detachment_energy": {"eV": {"ωB97M-V": 3.07, "PBE0-D3(BJ)": 2.78, "r²SCAN-D4": 2.52, "B2GP-PLYP-D3(BJ)": 2.65, "CCSD(T)": 2.68}, "agreement": "They agree on its sign, and span 0.55 eV (18% of ωB97M-V's).", "of_which_eV": {"spin–orbit": -0.04}}, "the_ion's_relaxation_from_the_neutral's_structure_in_ωB97M-V_eV": -0.49, "the_extra_electron's_orbital_in_the_relaxed_anion_in_ωB97M-V": {"percent_on": {"Ti 3d": 84, "I 5p": 11, "beyond the free atoms' filled and partly filled shells": 5}, "rms_radius_Å": 1.3, "without_that_electron_it_is_a": "doublet"}}, "breaking": {"a_threshold_is": "The least energy that an electron has to bring, for two parts at rest in their lowest forms. An ion can appear later than that, since no barrier or rate of breaking is calculated, and attachment happens only at the molecule's resonances, which aren't calculated either. A negative threshold means that the step gives out energy. To break a bond into neutrals or an ion pair, an electron usually has to excite the molecule first, which can take several eV more than the energy given. Only the breaks that are listed were calculated, and another, such as one within a ligand or the loss of H2 or HX, may need less.", "breaks": [{"parts": [{"species": "TiI2", "name": "titanium diiodide", "spins": {"TiI2": "triplet", "TiI2⁺": "doublet", "TiI2⁻": "quartet"}, "in_ωB97M-V_eV": {"adiabatic ionisation energy": 8.05, "adiabatic electron affinity": 1.67}}, {"species": "I", "name": "iodine atom", "spins": {"I": "doublet", "I⁺": "triplet", "I⁻": "singlet"}, "in_ωB97M-V_eV": {"adiabatic ionisation energy": 10.32, "adiabatic electron affinity": 2.92}}], "thresholds": [{"bond dissociation energy at 0 K": "TiI3 → TiI2 + I", "eV": {"ωB97M-V": 2.61, "PBE0-D3(BJ)": 2.91, "r²SCAN-D4": 3.11, "B2GP-PLYP-D3(BJ)": 3.04, "CCSD(T)": 2.93}, "agreement": "They agree on its sign, and span 0.50 eV (19% of ωB97M-V's).", "of_which_eV": {"zero-point": -0.03, "spin–orbit": -0.27}}, {"dissociative ionisation": "e⁻ + TiI3 → TiI2⁺ + I + 2 e⁻", "eV": {"ωB97M-V": 10.66, "PBE0-D3(BJ)": 10.73, "r²SCAN-D4": 10.74, "B2GP-PLYP-D3(BJ)": 10.78, "CCSD(T)": 10.72}, "agreement": "They agree on its sign, and span 0.12 eV (1% of ωB97M-V's).", "of_which_eV": {"zero-point": -0.02, "spin–orbit": -0.31}, "dissociation_energy_of_TiI3⁺_into_these_in_ωB97M-V_eV": 2.04}, {"dissociative ionisation": "e⁻ + TiI3 → TiI2 + I⁺ + 2 e⁻", "eV": {"ωB97M-V": 12.94, "PBE0-D3(BJ)": 13.27, "r²SCAN-D4": 13.49, "B2GP-PLYP-D3(BJ)": 13.31, "CCSD(T)": 13.19}, "agreement": "They agree on its sign, and span 0.55 eV (4% of ωB97M-V's).", "of_which_eV": {"zero-point": -0.03, "spin–orbit": -0.48}, "dissociation_energy_of_TiI3⁺_into_these_in_ωB97M-V_eV": 4.31}, {"dissociative attachment": "e⁻ + TiI3 → TiI2⁻ + I", "eV": {"ωB97M-V": 0.94, "PBE0-D3(BJ)": 1.2, "r²SCAN-D4": 1.34, "B2GP-PLYP-D3(BJ)": 1.47, "CCSD(T)": 1.41}, "agreement": "They agree on its sign, and span 0.53 eV (56% of ωB97M-V's).", "of_which_eV": {"zero-point": -0.04, "spin–orbit": -0.26}, "dissociation_energy_of_TiI3⁻_into_these_in_ωB97M-V_eV": 3.78}, {"dissociative attachment": "e⁻ + TiI3 → TiI2 + I⁻", "eV": {"ωB97M-V": -0.31, "PBE0-D3(BJ)": -0.06, "r²SCAN-D4": 0.11, "B2GP-PLYP-D3(BJ)": 0.13, "CCSD(T)": -0.01}, "agreement": "They disagree on its sign, and span 0.44 eV (142% of ωB97M-V's).", "of_which_eV": {"zero-point": -0.03, "spin–orbit": 0.03}, "dissociation_energy_of_TiI3⁻_into_these_in_ωB97M-V_eV": 2.52}, {"ion pair": "e⁻ + TiI3 → TiI2⁺ + I⁻ + e⁻", "eV": {"ωB97M-V": 7.74, "PBE0-D3(BJ)": 7.77, "r²SCAN-D4": 7.74, "B2GP-PLYP-D3(BJ)": 7.86, "CCSD(T)": 7.78}, "agreement": "They agree on its sign, and span 0.12 eV (2% of ωB97M-V's).", "of_which_eV": {"zero-point": -0.02, "spin–orbit": 0.0}}]}], "notes": ["In ωB97M-V the lowest dissociative ionisation here is e⁻ + TiI3 → TiI2⁺ + I + 2 e⁻, at 10.66 eV. It's the lowest in the other methods too.", "In ωB97M-V the lowest dissociative attachment here is e⁻ + TiI3 → TiI2 + I⁻, at -0.31 eV. It's the lowest in the other methods too."]}, "structures": [{"species": "TiI3", "spin": "doublet", "⟨S²⟩_in_ωB97M-V": 0.76, "in_ωB97X-D3(BJ)": {"parts": [{"part": "Ti", "count": 1, "Hirshfeld_charge_e": 0.28, "Hirshfeld_spin": 1.03}, {"part": "I", "count": 3, "distances_Å": {"Ti–I": 2.522}, "Hirshfeld_charge_e": -0.09, "Hirshfeld_spin": -0.01}], "angles_degrees": {"I–Ti–I": [120]}, "zero_point_energy_eV": 0.065, "harmonic_wavenumbers_cm⁻¹": "43 45 60 169 365 366", "atoms_Å": "Ti 0.000 0.000 0.000; I -2.334 -0.955 0.016; I 1.419 -0.097 2.083; I 0.912 1.059 -2.099"}}, {"species": "TiI3⁺", "spin": "singlet", "spins_relaxed": ["singlet", "triplet"], "starts_relaxed": {"by the learned potential": 36, "by DFT": 15}, "in_ωB97X-D3(BJ)": {"parts": [{"part": "Ti", "count": 1, "Hirshfeld_charge_e": 0.49}, {"part": "I", "count": 3, "distances_Å": {"Ti–I": 2.429}, "Hirshfeld_charge_e": 0.17}], "angles_degrees": {"I–Ti–I": [111]}, "zero_point_energy_eV": 0.079, "harmonic_wavenumbers_cm⁻¹": "63 63 64 266 405 405", "atoms_Å": "Ti 0.000 0.000 0.000; I -2.382 -0.369 0.294; I 1.075 0.545 2.108; I 0.425 1.706 -1.675"}}, {"species": "TiI3⁻", "spin": "triplet", "⟨S²⟩_in_ωB97M-V": 2.0, "spins_relaxed": ["singlet", "triplet"], "electronic_energies_of_other_low_spins_over_this_one_eV": {"singlet": {"ωB97M-V": 0.36, "PBE0-D3(BJ)": 0.37, "r²SCAN-D4": 0.36, "B2GP-PLYP-D3(BJ)": 0.39, "note": "This is a mixture of spins (⟨S²⟩ is 0.97 in ωB97M-V), so the pure singlet's gap may differ much. It's probably about twice as large."}}, "starts_relaxed": {"by the learned potential": 36, "by DFT": 14}, "in_ωB97X-D3(BJ)": {"parts": [{"part": "Ti", "count": 1, "Hirshfeld_charge_e": 0.1, "Hirshfeld_spin": 1.87}, {"part": "I", "count": 2, "distances_Å": {"Ti–I": 2.682}, "Hirshfeld_charge_e": -0.38, "Hirshfeld_spin": 0.06}, {"part": "I", "count": 1, "distances_Å": {"Ti–I": 2.669}, "Hirshfeld_charge_e": -0.34, "Hirshfeld_spin": 0.02}], "angles_degrees": {"I–Ti–I": [113, 123, 124]}, "zero_point_energy_eV": 0.051, "harmonic_wavenumbers_cm⁻¹": "35 40 62 130 271 291", "atoms_Å": "Ti 0.000 0.000 0.000; I -2.491 -0.982 -0.149; I 1.500 -0.098 2.205; I 0.825 1.098 -2.303"}}], "notes_on_the_results": {"doubts": ["ωB97M-V is 0.75 eV from CCSD(T) for the vertical ionisation energy (and over 0.35 eV for the adiabatic electron affinity, the anion's vertical detachment energy, the adiabatic ionisation energy and 1 threshold), so the main value is unsure.", "CCSD(T) is unsure, since its triples move it by 1.01 eV for the vertical ionisation energy (and over 0.6 eV for the adiabatic ionisation energy and 1 threshold).", "The spin–orbit shift, which is only rough for a transition metal's ions, is 0.48 eV for e⁻ + TiI3 → TiI2 + I⁺ + 2 e⁻ (and over 0.3 eV for 1 more threshold).", "The doublet of TiI2⁻ lies too close to its quartet to be sure of its spin."]}, "run_times": ["ωB97X-D3(BJ) relaxations of a neutral species, with its vibrations, and its single points in four functionals and with spin–orbit coupling, and its ions at that structure, its Hartree–Fock orbitals and its dipole in small fields, in PySCF (4 atoms): 1,010 s on 8 vCPUs (AMD EPYC).", "CCSD(T) in a quadruple-zeta basis, in PySCF, 6 runs (4 atoms): 111 to 1,314 s each on 16 vCPUs (AMD EPYC, Intel Xeon).", "search over the ions' shapes, conformers and spins, with the learned potential OrbMol-v2, 2 runs (3 to 4 atoms): 19 to 23 s each on 4 vCPUs (AMD EPYC).", "ωB97X-D3(BJ) relaxations of a cation, with its vibrations, and its single points in four functionals and with spin–orbit coupling, in PySCF (4 atoms): 1,263 s on 8 vCPUs (AMD EPYC).", "ωB97X-D3(BJ) relaxations of an anion, with its vibrations, and its single points in four functionals and with spin–orbit coupling, in PySCF (4 atoms): 1,635 s on 8 vCPUs (AMD EPYC).", "ωB97X-D3(BJ) relaxations of a neutral species, with its vibrations, and its single points in four functionals and with spin–orbit coupling, and its ions at that structure, its Hartree–Fock orbitals and its dipole in small fields, in PySCF, 2 runs (1 to 3 atoms): 43 to 973 s each on 4 vCPUs (AMD EPYC).", "CCSD(T) in a quadruple-zeta basis, in PySCF, 3 runs (3 atoms): 310 to 982 s each on 8 vCPUs (AMD EPYC, Intel Xeon).", "ωB97X-D3(BJ) relaxations of a cation, with its vibrations, and its single points in four functionals and with spin–orbit coupling, in PySCF, 2 runs (1 to 3 atoms): 61 to 434 s each on 4 vCPUs (AMD EPYC, Intel Xeon).", "ωB97X-D3(BJ) relaxations of an anion, with its vibrations, and its single points in four functionals and with spin–orbit coupling, in PySCF, 2 runs (1 to 3 atoms): 39 to 696 s each on 4 vCPUs (AMD EPYC, Intel Xeon).", "CCSD(T) in a quadruple-zeta basis, in PySCF, 3 runs (1 atoms): 11 to 45 s each on 4 vCPUs (AMD EPYC)."]}